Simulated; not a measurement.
{"material": "amorphous Si₉₀B₁₀ oxynitride with 85% N", "family": "silicate glasses and oxynitrides", "design": {"base": "Si", "second": "B", "second_percent": 10, "third": null, "third_percent": 0, "fourth": null, "fourth_percent": 0, "nitrogen": 85}, "nominal_atomic_percent": {"B": 4.22, "N": 49.11, "O": 8.67, "Si": 38.0}, "method": "One cell of this glass, which learned potentials quenched from the melt and DFT then relaxed. One cell's values scatter about the glass's. Springs kept the hot anions from pairing. So fast a quench leaves more disorder than a real glass has, and the composition may really crystallise or unmix. VASP then calculated the cells in r²SCAN+rVV10 at one k-point, without spin. A cell counts as relaxed if no force is over 0.15 eV/Å. A learned potential proposes how the ions follow a strain or a field, and directions in which it slides are pinned. That can leave one cell's modulus a fifth too high. The moduli are Voigt's averages, an upper bound. Neighbours are counted within 1.32 times the cation's usual distance to its three nearest anions, and their means are over the cations. The mean bond length averages each kind of bond's median. The formation energy is from the elements' crystals and molecules, whose runs had their own cutoff and k-meshes, with no correction. The electrons' responses are plain r²SCAN's. The spectrum is of independent electrons on a finer mesh, with the empty bands raised by HSE06's shift. Tauc's line is fitted where α is 30,000 to 200,000 per cm, and no gap is given where it ends well below the cells' lowest transitions. The index is at 633 nm, from ε∞ in a finite field, with that spectrum's dispersion.", "check_against_measurements": {"summary": "Against measurements on dense films and bulk glasses of oxides and oxynitrides, this method's mean error, and its root-mean-square error in a change, were: density 1% low and 5% (45 cases); Young's modulus 18% low and 21% (29 cases); index 1% high and 3% (34 cases); dielectric constant κ 3% low and 37% (76 cases); Tauc gap 13% low and 23% (31 cases, and 1 with no value). Over amorphous materials of all sorts, they were 1% high and 2% for 50 bond lengths, and 1% high and 13% for 53 coordination numbers. No formation energy or thermal conductivity was compared.", "properties": {"density": {"bar": "met", "least_change_taken_as_resolved": "12%"}, "Young's modulus": {"bar": "missed, with an error in a change of 21% (23% among films), against a bar of 11% and 64% for predicting no change", "least_change_taken_as_resolved": "26%"}, "refractive index": {"bar": "missed, with an error in a change of 4.1% among films, against a bar of 3.5% and 19% for predicting no change", "least_change_taken_as_resolved": "7%"}, "dielectric constant κ": {"bar": "missed, with an error in a change of 37% (45% among films), against a bar of 15% and 90% for predicting no change", "least_change_taken_as_resolved": "45%"}, "Tauc gap": {"bar": "missed, with an error in a change of 23%, against a bar of 9% and 39% for predicting no change", "least_change_taken_as_resolved": "26%"}, "mean bond length": {"bar": "missed, with an error in a change of 2.7% among films, against a bar of 2% and 22% for predicting no change", "least_change_taken_as_resolved": "4%"}, "mean coordination number": {"bar": "missed, with an error in a change of 13% (15% among films), against a bar of 10% and 69% for predicting no change", "least_change_taken_as_resolved": "17%"}}}, "atoms_in_the_cell": {"B": 4, "N": 48, "O": 8, "Si": 37}, "density_g_per_cm3": 2.903, "youngs_modulus_gpa": 227.573, "mean_coordination": 3.902, "mean_bond_length_angstrom": 1.708, "formation_energy_ev_per_atom": -1.296, "static_dielectric_constant": 7.457, "refractive_index": 1.952, "tauc_gap_ev": 4.415, "bulk_modulus_gpa": 155.02, "shear_modulus_gpa": 90.643, "electronic_dielectric_constant": 3.713, "hse06_gap_between_levels_at_gamma_ev": 4.368, "failures": [], "structure_from_the_learned_potential": {"cubic_cell_side_angstrom": 10.249, "positions_angstrom": {"B": [[10.019, 2.052, 8.761], [0.831, 4.904, 6.893], [2.807, 4.184, 1.162], [1.784, 0.525, 9.471]], "N": [[3.808, 9.735, 1.711], [8.184, 8.105, 4.654], [9.936, 5.735, 0.521], [4.507, 7.192, 2.761], [3.115, 2.161, 7.927], [2.114, 0.225, 6.063], [7.257, 6.44, 2.349], [9.939, 4.679, 6.086], [7.424, 9.542, 8.296], [3.302, 3.144, 4.515], [2.516, 9.518, 9.339], [2.297, 1.429, 0.191], [0.288, 9.517, 3.875], [5.13, 9.781, 4.136], [0.701, 7.731, 5.945], [7.461, 1.185, 3.263], [8.404, 4.586, 8.554], [6.088, 3.279, 9.705], [0.656, 0.862, 8.592], [6.992, 0.539, 5.928], [9.16, 7.844, 2.12], [4.66, 5.076, 5.979], [7.619, 7.235, 9.913], [2.558, 5.909, 4.517], [6.953, 9.365, 2.083], [8.581, 1.884, 8.269], [8.579, 7.138, 7.203], [5.094, 0.614, 9.794], [5.09, 8.431, 9.475], [5.87, 7.828, 6.182], [3.302, 4.047, 10.001], [10.139, 8.3, 8.848], [5.381, 5.8, 0.514], [9.548, 10.036, 6.443], [4.771, 4.771, 2.92], [2.354, 5.473, 1.751], [4.769, 10.113, 7.134], [0.518, 3.231, 9.237], [7.305, 5.433, 5.875], [0.503, 5.739, 8.046], [2.742, 8.599, 4.212], [2.762, 3.054, 1.992], [2.295, 1.011, 3.238], [5.315, 5.913, 8.361], [1.217, 8.217, 1.242], [0.428, 3.23, 3.73], [5.998, 3.0, 4.613], [5.032, 1.773, 2.112]], "O": [[8.479, 2.671, 5.342], [6.501, 3.275, 7.148], [2.034, 6.837, 9.728], [2.098, 4.492, 6.699], [0.484, 2.236, 6.324], [3.27, 7.282, 6.702], [7.442, 1.403, 0.661], [9.635, 0.135, 1.505]], "Si": [[4.903, 4.628, 9.598], [8.092, 0.485, 1.84], [2.318, 7.387, 5.347], [5.644, 6.016, 2.148], [4.042, 8.759, 3.134], [0.107, 7.28, 7.472], [5.966, 0.341, 2.893], [1.89, 10.071, 4.349], [2.349, 2.781, 9.291], [4.744, 6.562, 6.864], [8.527, 6.652, 1.066], [4.039, 9.528, 0.048], [3.126, 1.286, 1.743], [5.698, 9.584, 5.769], [8.152, 0.472, 7.22], [3.379, 0.829, 7.083], [4.729, 3.17, 3.452], [0.675, 0.742, 6.86], [5.888, 6.949, 9.642], [5.877, 1.86, 0.413], [10.005, 3.188, 5.199], [3.129, 4.553, 5.449], [0.074, 9.033, 2.206], [1.287, 6.46, 0.921], [6.098, 4.193, 5.859], [1.943, 2.721, 3.48], [8.611, 5.282, 6.987], [7.256, 1.839, 4.776], [8.395, 8.168, 8.725], [7.706, 8.022, 2.952], [9.718, 8.822, 5.189], [7.399, 3.196, 8.498], [3.395, 5.874, 3.042], [9.981, 4.784, 9.291], [1.385, 8.337, 9.765], [5.725, 9.785, 8.606], [7.391, 7.153, 5.845]]}}, "structure_relaxed_by_dft": {"cubic_cell_side_angstrom": 10.25, "positions_angstrom": {"B": [[10.019, 2.043, 8.766], [0.837, 4.886, 6.897], [2.808, 4.191, 1.166], [1.787, 0.523, 9.466]], "N": [[3.83, 9.739, 1.722], [8.184, 8.101, 4.657], [9.944, 5.743, 0.519], [4.524, 7.191, 2.784], [3.114, 2.157, 7.926], [2.117, 0.221, 6.059], [7.268, 6.437, 2.353], [9.944, 4.666, 6.093], [7.423, 9.538, 8.289], [3.301, 3.142, 4.511], [2.518, 9.517, 9.35], [2.3, 1.432, 0.179], [0.283, 9.517, 3.875], [5.128, 9.778, 4.142], [0.698, 7.73, 5.939], [7.444, 1.193, 3.25], [8.406, 4.585, 8.566], [6.079, 3.284, 9.706], [0.653, 0.855, 8.589], [6.996, 0.541, 5.918], [9.161, 7.854, 2.116], [4.666, 5.076, 5.981], [7.624, 7.234, 9.913], [2.56, 5.9, 4.53], [6.959, 9.363, 2.082], [8.58, 1.884, 8.265], [8.576, 7.14, 7.208], [5.099, 0.613, 9.802], [5.094, 8.432, 9.484], [5.87, 7.825, 6.185], [3.302, 4.055, 10.005], [10.143, 8.299, 8.848], [5.398, 5.797, 0.521], [9.545, 10.03, 6.438], [4.774, 4.775, 2.927], [2.368, 5.484, 1.755], [4.777, 10.121, 7.134], [0.522, 3.228, 9.231], [7.312, 5.431, 5.877], [0.498, 5.732, 8.042], [2.729, 8.589, 4.201], [2.743, 3.055, 1.985], [2.288, 1.011, 3.235], [5.3, 5.923, 8.368], [1.224, 8.223, 1.249], [0.424, 3.239, 3.724], [5.996, 2.998, 4.614], [5.019, 1.785, 2.106]], "O": [[8.473, 2.676, 5.33], [6.505, 3.278, 7.152], [2.038, 6.84, 9.728], [2.106, 4.475, 6.707], [0.481, 2.224, 6.299], [3.268, 7.287, 6.699], [7.434, 1.407, 0.656], [9.631, 0.144, 1.51]], "Si": [[4.898, 4.641, 9.599], [8.085, 0.489, 1.836], [2.311, 7.385, 5.346], [5.651, 6.013, 2.158], [4.041, 8.759, 3.143], [0.111, 7.276, 7.471], [5.945, 0.33, 2.878], [1.884, 10.07, 4.347], [2.352, 2.787, 9.287], [4.745, 6.564, 6.864], [8.534, 6.655, 1.067], [4.04, 9.528, 0.053], [3.114, 1.296, 1.736], [5.705, 9.586, 5.771], [8.151, 0.474, 7.214], [3.391, 0.843, 7.058], [4.73, 3.169, 3.456], [0.675, 0.737, 6.857], [5.893, 6.951, 9.647], [5.867, 1.867, 0.412], [9.998, 3.192, 5.193], [3.136, 4.542, 5.46], [0.075, 9.042, 2.208], [1.295, 6.465, 0.925], [6.104, 4.191, 5.858], [1.936, 2.722, 3.476], [8.619, 5.276, 6.996], [7.253, 1.837, 4.766], [8.399, 8.174, 8.728], [7.71, 8.022, 2.953], [9.716, 8.82, 5.19], [7.397, 3.196, 8.506], [3.399, 5.878, 3.057], [9.988, 4.781, 9.295], [1.384, 8.344, 9.767], [5.727, 9.787, 8.608], [7.391, 7.147, 5.846]]}}, "run_times": ["melt and quench on the learned potential PET-MAD-S 1.6 (with VASP's single points, to correct its pressure), 6 runs (97 to 104 atoms): 5,908 to 11,233 s each on 4 vCPUs (AMD EPYC).", "r²SCAN+rVV10 relaxation in VASP, 6 runs (97 to 104 atoms): 244 to 436 s each on 16 vCPUs (AMD EPYC, Intel Xeon).", "r²SCAN response to a field in VASP, 4 runs (97 to 104 atoms): 385 to 1,206 s each on 16 vCPUs (AMD EPYC, Intel Xeon).", "r²SCAN+rVV10 force constants in VASP, 4 runs (97 to 104 atoms): 518 to 547 s each on 16 vCPUs (AMD EPYC).", "r²SCAN+rVV10 elastic constants in VASP, 6 runs (97 to 104 atoms): 432 to 785 s each on 16 vCPUs (AMD EPYC, Intel Xeon).", "HSE06 levels in VASP, 4 runs (97 to 104 atoms): 72 to 151 s each on 16 vCPUs (AMD EPYC, Intel Xeon).", "r²SCAN optical spectrum in VASP, 4 runs (97 to 104 atoms): 232 to 619 s each on 16 vCPUs (AMD EPYC, Intel Xeon)."]}